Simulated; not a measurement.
{"formula": "BeSnAsP", "space_group": "Cc", "property": "dielectric response", "method": {"name": "r²SCAN perturbation theory, at 0 K", "program": "dft", "known_error": "In our tests against measurements, in r²SCAN, electronic permittivities of main-group and closed-shell compounds were typically 4% too high (65 crystals), and static ones under 20 were 4% off (85, mostly measured at room temperature)."}, "notes": ["In our tests on crystals that have gaps under 1.5 eV and no Pb or Bi, the electronic permittivity was up to 40% off.", "The indices and the reflectance, at normal incidence, hold well below the gap and above the vibrations, and the polarisability is by Clausius and Mossotti's relation. A single permittivity is a mean over directions, and the single index and the reflectance follow from the mean electronic permittivity. The principal indices are listed lowest first, and the birefringence is their spread.", "Tensors have x along a and y in the plane of a and b, and a Born tensor is that of the atom at its site's listed position, with a row for each direction of the field.", "The listed frequencies are harmonic, at Γ and transverse, with each degenerate set given once. Stability away from Γ wasn't calculated.", "The static permittivity is for a cell that keeps its shape, so it leaves out any part from a piezoelectric strain.", "The values leave out spin–orbit coupling."], "caution": "Some of these results are doubtful; see the notes after them.", "values": {"static_permittivity": 12.5, "electronic_permittivity": 10.6, "ionic_permittivity": 1.9, "refractive_index": 3.26, "principal_refractive_indices": [3.178, 3.296, 3.309], "birefringence": 0.131, "reflectance_below_the_gap": 0.282, "electronic_polarisability_Å3_per_formula_unit": 15.3, "static_permittivity_tensor": [[12.5, 0, 0.2], [0, 12.6, 0], [0.2, 0, 12.5]], "electronic_permittivity_tensor": [[10.8, 0, 0.3], [0, 10.9, 0], [0.3, 0, 10.2]], "born_charges_e": [{"site": "Be", "mean": 1.19, "tensor": [[1.13, 0.41, 0.04], [-0.4, 1.13, -0.03], [0.04, -0.03, 1.32]]}, {"site": "Sn", "mean": 2.39, "tensor": [[2.35, 0.51, 0], [-0.52, 2.34, 0.02], [-0.05, 0.02, 2.49]]}, {"site": "As", "mean": -1.62, "tensor": [[-1.59, -0.15, -0.17], [-0.18, -1.58, -0.27], [-0.26, -0.39, -1.69]]}, {"site": "P", "mean": -1.97, "tensor": [[-1.89, 0.14, 0.13], [0.12, -1.89, -0.04], [0.27, -0.16, -2.11]]}], "infrared_active_frequencies_cm-1": [93, 93, 126, 134, 156, 185, 212, 218, 232, 238, 273, 302, 318, 334, 336, 460, 463, 500, 507, 546, 559], "permittivity_that_each_adds": [0.0, 0.02, 0.0, 0.33, 0.16, 0.3, 0.03, 0.03, 0.06, 0.07, 0.05, 0.05, 0.02, 0.05, 0.11, 0.03, 0.04, 0.21, 0.12, 0.04, 0.18], "other_optical_frequencies_cm-1": [], "highest_polar_longitudinal_frequency_cm-1": 575}, "structure": {"cell": {"a": 7.8, "b": 7.793, "c": 6.754, "beta": 125}, "sites": [["Be", "4a", 0, 0.1161, 0], ["Sn", "4a", 0.0118, 0.3711, 0.4994], ["As", "4a", 0.354, 0.152, 0.2493], ["P", "4a", 0.406, 0.4002, 0.7498]], "relaxed_in": "r²SCAN", "starting_structure": "a calculated one from the Open Quantum Materials Database"}, "ground_state": {"method": "r²SCAN", "program": "dft", "energy_above_hull_meV_per_atom": 5, "magnetic_order": "none"}, "notes_on_the_results": {"notes": ["The k-mesh may be coarse for the vibrations. It wasn't refined further, since a small error in their forces would change the static permittivity by under 4%.", "The least direct gap is only 1.21 eV in r²SCAN, whose gaps are usually too narrow, so the electronic permittivity and the figures that follow from it may be too large. In our tests r²SCAN's ε∞ was 7% above measurement in GaAs, but 29% in Cu₂O, whose band edge has d states.", "Of the 1.90 that the ions add to the mean permittivity, 0.33 comes from the vibration at 134 cm⁻¹ (kinetic energy 56% As and 33% Sn), 0.30 from that at 185 cm⁻¹ (59% P, 18% Sn and 16% Be) and 0.21 from that at 500 cm⁻¹ (89% Be). The polar vibrations' mean frequency, weighted by what each adds and taken over inverse squares, is 210 cm⁻¹. That leaves out those under 134 cm⁻¹, which together add only 0.02.", "The lowest optical vibration's kinetic energy is 66% Sn and 27% As, and the highest one's 78% Be and 21% P.", "The remaining notes are on the crystal's structure and ground state.", "At its size, the gap in r²SCAN is typically 20 to 40% too narrow, by our tests, and can be under half the real one."]}, "run_times": {"this_property": ["r²SCAN DFPT Γ-point phonons, permittivity and Born charges with their ground state (8 atoms, 128 k-points, 432-point k-mesh for the density and further k-points of its own for the field's response): 1.9 min on 16 vCPUs (AMD EPYC)."]}}